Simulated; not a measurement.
{"step": "WOF4* → WOF3* + F*", "covered_by": "Cl*, 8 in the cell, or 6.4 a nm²", "face": "tetragonal WSi₂(112)", "about": "Part of a network of reactions for the thermal atomic layer deposition of WSi2 on itself. The slab was cut from the crystal at rev-vdW-DF2's lattice (a = 3.226, c = 7.858 Å), and is 8.4 Å thick, with its lowest 57% of atoms held and Si outermost. In rev-vdW-DF2 it had the lowest surface energy of 19 endings of 9 low-index faces that aren't polar, each in its smallest cell, at chemical potentials midway between those of the film's equilibria with its two neighbouring solids. In rev-vdW-DF2's tests of this slab with Cl, CO and an adatom, a finer k-mesh than the energies' moved an energy of adsorption by up to 0.005 eV (0.3%), a wider cell (where the site was the same) by 0.04 eV (2.4%), and more held layers by 0.09 eV (5.5%), where the percentages are of those energies' mean size. Its outer atoms shift off their symmetric places, in patterns that lie within 0.02 eV a cell of one another. The film is taken to be this form of the crystal, though it may grow in another, or be amorphous.", "method": "Plane-wave PAW DFT in our DFT code. rev-vdW-DF2 made the structures and vibrations, from starts that learned potentials proposed, and r²SCAN+rVV10, optB88-vdW and RPBE are single points on those structures. optB88-vdW is close kin to rev-vdW-DF2, so their agreement shows little. RPBE has no dispersion, so it binds large fragments too weakly, to the slab and to each other. A star marks what is adsorbed. Energies are electronic, with no zero-point energy unless they say so. PET-MAD ran with D3 dispersion. The slab is W24Si60, with its lowest 48 atoms held, in a cell of 1.24 nm² by 27.5 Å, with a dipole correction. Its k-mesh is 2×2 shifted for structures and 3×3 for energies, which are extrapolated from a Gaussian smearing of 0.2 eV. Each energy had a search for lower electronic states. rev-vdW-DF2's also tested for a magnet, and the other methods have spin only where it found one. In a bond or a structure the slab's atoms are marked (s) and the layer's (l), and z is from the slab's highest atom under the layer alone. Atoms count as bonded within 1.22 times the sum of their covalent radii plus 0.1 Å, and hollows of different stacking aren't told apart. Wavenumbers are with the slab held still, so by the reduced mass the stretch of a bond to one of its atoms is too low, by up to about half where that atom is much the lighter. The layer is held still too, so the stretch of a heavy atom's bond to one of its light atoms can be several times too low. The layer's copies are spectators, and whatever the equation names is added to them. Every structure has that same count, which stay whole on the slab but are arranged anew, and its energy is taken against the layer alone, as its own search arranged it, which needn't be the lowest way. What is added can squeeze the spectators into the rest of a small cell, which can cost more than on a wide face at this coverage. Only a metal atom that is added, bare or in a complex, may bond to spectators, and not if one of its ligands is their like. Any other bond to one counts as another species, and so as another step. Whether such a layer would form, or last at a process's temperature, isn't tested here. Each reactant and product is at its lowest found, in a cell of its own with the whole layer. But WOF4* was sought by landing the free molecule, so a lower form may lie behind a barrier. A path may pass through such a form, and the values still count from the given one.", "the_layer_alone_in_rev-vdW-DF2": {"copies_by_their_bonds": {"Cl to 1 Si": 6, "Cl to 1 Si and 1 W": 2}, "it_rebuilds_the_face": "It moves atoms of the slab by up to about 1.3 Å."}, "search": "The learned potential PET-MAD began 18 scans and 40 guesses with the bonds half made, tried tops in 64 further arrangements of the spectators, and refined the lowest. DFT tried 2 of its lowest paths, and a lower one may exist. Moves between sites, of the spectators too, are taken to be faster than the step.", "known_errors": ["Against 15 barriers of small molecules on Ru, Rh, Ir and NiAl, derived from measurements (three are those of functionals that match molecular beams, one of them RPBE), the mean absolute error was 0.41 eV (46% of the mean size) in rev-vdW-DF2, 0.50 (55%) in r²SCAN+rVV10, 0.35 (39%) in optB88-vdW and 0.16 (18%) in RPBE. On average rev-vdW-DF2 put the 7 from the gas 0.56 eV (77%) too low, the 5 splittings on the surface 0.29 eV (31%) too low and the 3 recombinations 0.28 eV (22%) too high. In rev-vdW-DF2, 29 differences between them of over 0.2 eV (0.87 on average) were 58% off, and 86% had the right sign. So rev-vdW-DF2 missed our pass mark (0.2 eV and 25%, with differences under 50% off and 85% right in sign). RPBE met it. Trends between faces are barely tested. No measured case had a halogen, a precursor or a large ligand, or was on Mo or a silicide.", "In all 26 whole reactions that were checked against tabulated enthalpies (of metal halides, carbonyls and RuO₄), all four methods put the way from the gaseous precursor to the film too far uphill, by a mean 1.6 to 1.9 eV a molecule (47% to 57% of the mean size). Their spread doesn't show this error, and how it's shared among the steps is unknown.", "That check is of clean faces. Among spectators only two values were checked, water's binding among O on Ru and CO's barrier to burning among O on Rh (with 0.44 of a layer, against the measured 0.5), and the mean absolute error was 0.18 eV (20% of the mean size) in rev-vdW-DF2, 0.33 (37%) in r²SCAN+rVV10, 0.18 (21%) in optB88-vdW and 0.27 (30%) in RPBE. These are too few for a pass.", "A lower arrangement may exist. A fragment that is no step's reactant has seldom had such a start.", "Of 161 random states and tops on covered faces, a search twice as long from another seed found one lower by over 0.1 eV for 29 (18%), by 1.12 eV at most, and only a higher one for 25. It found one for 1 of the 2 that had none.", "In 14 random cases with no spin in the narrower cells, VASP's r²SCAN+rVV10 gave the saddles' heights over their two ends within 0.008 eV of this program's on average (1.0% of their mean size), and 0.04 eV at worst."], "outcome": "The top is a saddle that was converged on DFT's forces, with a negative curvature along its mode. DFT relaxations from its two sides gave the structures before and after it. Those could stop at 0.05 eV/Å, so either may be a shelf and no true minimum.", "top_above_the_reactants_eV": {"covered": {"rev-vdW-DF2": 0.73, "r²SCAN+rVV10": 0.78, "optB88-vdW": 0.71, "RPBE": 0.96, "range": "0.25 eV, 31% of their mean size (0.07 eV without RPBE)"}, "clean": {"rev-vdW-DF2": 0.03, "r²SCAN+rVV10": -0.23, "optB88-vdW": 0.07, "RPBE": 0.45}}, "top_above_the_free_molecule_eV": {"covered": {"rev-vdW-DF2": 0.25, "r²SCAN+rVV10": 0.15, "optB88-vdW": 0.06, "RPBE": 1.23, "range": "1.17 eV, 277% of their mean size (0.19 eV without RPBE)", "signs": "agree"}, "clean": {"rev-vdW-DF2": -0.53, "r²SCAN+rVV10": -0.85, "optB88-vdW": -0.63, "RPBE": 0.43}}, "rise_of_the_top_from_the_clean_face_eV": {"rev-vdW-DF2": 0.78, "r²SCAN+rVV10": 1.01, "optB88-vdW": 0.69, "RPBE": 0.8, "range": "0.32 eV, 39% of their mean size (0.32 eV without RPBE)", "signs": "agree"}, "rates": {"about": "By transition-state theory, at kT/h over the highest in free energy of the top and the two sides, with no tunnelling, diffusion or count of equivalent paths. Where two fragments meet, a constant is per site, and is to be multiplied by both coverages. The adsorbate's atoms vibrate harmonically on a rigid slab, with imaginary modes and those under 50 cm⁻¹ raised to that, which understates the entropy of what is loosely bound. They leave out the layer's own vibrations and the entropy of its arrangements. The products apart have no energy here, so no rise to them is counted.", "°C": [200, 300, 400], "forward": {"rev-vdW-DF2_zero_point_change_to_the_top_eV": -0.02, "rev-vdW-DF2_prefactor_over_the_top_at_300_°C_per_s": "8.6e+11", "log10_rate_constant_per_s": {"rev-vdW-DF2": [4.3, 5.6, 6.6], "r²SCAN+rVV10": [3.8, 5.3, 6.3], "optB88-vdW": [4.5, 5.8, 6.8], "RPBE": [1.8, 3.6, 4.9], "range": [2.7, 2.2, 1.9], "range_without_RPBE": [0.7, 0.5, 0.5]}}, "from_the_gas": {"about": "Of an ideal gas that is trapped at every collision, and then either leaves or takes this step, on 15 sites a nm². It assumes a free way to where the path begins, which may be a ready hole in the layer, so the real chance may be orders of magnitude lower.", "collisions_per_site_and_s_at_10_Pa": [4900.0, 4400.0, 4100.0], "log10_chance_per_collision_if_the_way_in_is_free": {"rev-vdW-DF2": [-7.7, -7.1, -6.6], "r²SCAN+rVV10": [-6.7, -6.2, -5.9], "optB88-vdW": [-5.7, -5.4, -5.2], "RPBE": [-18.2, -15.7, -13.9], "range": [12.5, 10.3, 8.7], "range_without_RPBE": [2.0, 1.7, 1.4]}}}, "in_rev-vdW-DF2": {"apart": {"WOF4*": "it lies clear of the slab"}, "along_the_path": {"before": {"eV_against_the_top_on_the_structures_mesh": -0.7, "parting_W1–F2_Å": 1.88, "bonded": "it lies clear of the slab"}, "top": {"eV_against_the_top_on_the_structures_mesh": 0.0, "parting_W1–F2_Å": 2.79, "bonded": "F to 1 Si; W to a spectator's Cl"}, "after": {"eV_against_the_top_on_the_structures_mesh": -0.41, "parting_W1–F2_Å": 3.89, "bonded": "F to 1 Si; W to a spectator's Cl"}}, "at_the_top": {"bonds_to_the_slab_Å": {"F2–Si(s)": [1.68]}, "own_bonds_Å": {"W1–F3": 1.84, "W1–F4": 1.88, "W1–F5": 1.88, "W1–O6": 1.69}, "bader_charge_e": -0.54, "bader_charges_e": {"W1": 2.85, "F2": -0.87, "F3": -0.55, "F4": -0.64, "F5": -0.6, "O6": -0.74}, "work_function_eV": {"the_layer_alone": 5.46, "with_it": 5.54}, "moment_of_the_cell_μB": 0.38, "wavenumbers_cm-1": "47i 29 57 77 88 146 172 188 208 220 237 283 293 492 601 650 689 1027", "to_the_nearest_spectators_Å": ["W1–Cl(l) 2.55", "F2–Cl(l) 2.84", "F2–Cl(l) 2.90"], "structure_Å": "W1 0.00 0.00 2.96; F2 -0.53 -2.18 1.31; F3 0.54 1.41 4.01; F4 0.80 0.77 1.44; F5 -1.42 -0.40 4.12; O6 1.07 -1.25 3.32; Si(s) 0.39 -3.17 0.31; Cl(l) -2.06 0.50 1.54; Cl(l) 1.13 -4.43 1.79; Cl(l) 2.13 -1.70 0.28"}}, "notes": ["WOF4* is bound differently on the clean face (W to 1 Si), so the two faces' values are of unlike states.", "On the clean face, the saddle's mode hardly changes the reacting W–F distance, so it's mainly another motion, such as a turn, a slide or an approach to the slab.", "Where a top lies below the reactants or the products, the barrier is only the rise to the higher of those.", "In RPBE the reactant lies above the free molecule at this structure, so barriers and rates from that state mean little there."], "doubts": ["Some of these results are doubtful; see the notes after them."], "notes_on_the_results": {"doubts": ["WOF4*, with the layer, moves an atom of the slab by about 1.37 Å, so it doesn't simply lie on the face as that was cut.", "The top, with the layer, moves an atom of the slab by about 1.68 Å, so it doesn't simply lie on the face as that was cut."]}, "run_times": ["a search for a fragment's layers with the learned potential PET-MAD (102 atoms): 2,910 s on 16 vCPUs (AMD EPYC).", "anneals by molecular dynamics, and relaxations with a learned potential, and not DFT (92 atoms): 104 s on one shared H100.", "relaxations with a learned potential, and not DFT (92 atoms): 2 s on one shared H100.", "rev-vdW-DF2 relaxation of a slab in our DFT code, 5 runs (92 atoms): 60 to 83 s each on 16 vCPUs (AMD EPYC).", "rev-vdW-DF2 single point on a slab in our DFT code, with a search for lower electronic states, 4 runs (92 to 98 atoms): 41 to 503 s each on 16 vCPUs (AMD EPYC, Intel Xeon).", "a search for a fragment's poses with the learned potential PET-MAD (90 atoms): 1,081 s on 16 vCPUs (AMD EPYC).", "a search for a step's saddles with the learned potential PET-MAD, 2 runs (90 to 98 atoms): 1,847 to 2,298 s each on 16 vCPUs (Intel Xeon).", "a search for a fragment's poses among spectators with the learned potential PET-MAD (98 atoms): 638 s on 16 vCPUs (AMD EPYC).", "rev-vdW-DF2 search for a saddle and its ends in our DFT code, with the learned potential PET-MAD choosing the steps (98 atoms): 2,936 s on 16 vCPUs (Intel Xeon).", "r²SCAN+rVV10 single point on a slab in our DFT code, with a search for lower electronic states, 2 runs (92 to 98 atoms): 210 to 562 s each on 16 vCPUs (AMD EPYC, Intel Xeon).", "optB88-vdW single point on a slab in our DFT code, with a search for lower electronic states, 2 runs (92 to 98 atoms): 55 to 215 s each on 16 vCPUs (AMD EPYC, Intel Xeon).", "RPBE single point on a slab in our DFT code, with a search for lower electronic states, 2 runs (92 to 98 atoms): 40 to 420 s each on 16 vCPUs (Intel Xeon).", "rev-vdW-DF2 force constants of an adsorbate by finite differences in our DFT code (98 atoms): 2,227 s on 16 vCPUs (Intel Xeon)."]}